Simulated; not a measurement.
{"material": "amorphous Si₉₄B₆ oxide", "family": "silicate glasses and oxynitrides", "design": {"base": "Si", "second": "B", "second_percent": 6, "third": null, "third_percent": 0, "fourth": null, "fourth_percent": 0, "nitrogen": 0}, "nominal_atomic_percent": {"B": 2.02, "O": 66.33, "Si": 31.65}, "method": "The learned potential PET-MAD-S 1.6 cooled 6 melts of about 101 atoms (starting temperature 4500 K) at 120 K/ps, with its pressure corrected to DFT's, to 45% of their starting temperature, and then to 300 K in a few ps. r²SCAN+rVV10 then relaxed each glass's atoms and volume at 0 K. Springs kept the hot anions from pairing. So fast a quench leaves more disorder than a real glass has, and the composition may really crystallise or unmix. VASP then calculated the cells in r²SCAN+rVV10 at one k-point, without spin. A learned potential proposes how the ions follow a strain or a field, and directions in which it slides are pinned. That can leave one cell's modulus a fifth too high. The moduli are Voigt's averages, an upper bound. Neighbours are counted within 1.32 times the cation's usual distance to its three nearest anions, and their means are over the cations. The mean bond length averages each kind of bond's median. The formation energy is from the elements' crystals and molecules, with no correction. The electrons' responses are plain r²SCAN's. The spectrum is of independent electrons on a finer mesh, with the empty bands raised by HSE06's shift. Tauc's line is fitted where α is 30,000 to 200,000 per cm, and no gap is given where it ends well below the cells' lowest transitions. The index is at 633 nm, from ε∞ in a finite field, with that spectrum's dispersion.", "check_against_measurements": {"summary": "Against measurements on dense films and bulk glasses of oxides and oxynitrides, this method's mean error, and its root-mean-square error in a change, were: density 1% low and 5% (45 cases); Young's modulus 18% low and 21% (29 cases); index 1% high and 3% (34 cases); dielectric constant κ 3% low and 37% (76 cases); Tauc gap 13% low and 23% (31 cases, and 1 with no value). Over amorphous materials of all sorts, they were 1% high and 2% for 50 bond lengths, and 1% high and 13% for 53 coordination numbers. No formation energy or thermal conductivity was compared.", "properties": {"density": {"bar": "met", "least_change_taken_as_resolved": "12%"}, "Young's modulus": {"bar": "missed, with an error in a change of 21% (23% among films), against a bar of 11% and 64% for predicting no change", "least_change_taken_as_resolved": "26%"}, "refractive index": {"bar": "missed, with an error in a change of 4.1% among films, against a bar of 3.5% and 19% for predicting no change", "least_change_taken_as_resolved": "7%"}, "dielectric constant κ": {"bar": "missed, with an error in a change of 37% (45% among films), against a bar of 15% and 90% for predicting no change", "least_change_taken_as_resolved": "57%"}, "Tauc gap": {"bar": "missed, with an error in a change of 23%, against a bar of 9% and 39% for predicting no change", "least_change_taken_as_resolved": "26%"}, "mean bond length": {"bar": "missed, with an error in a change of 2.7% among films, against a bar of 2% and 22% for predicting no change", "least_change_taken_as_resolved": "4%"}, "mean coordination number": {"bar": "missed, with an error in a change of 13% (15% among films), against a bar of 10% and 69% for predicting no change", "least_change_taken_as_resolved": "17%"}}}, "density_g_per_cm3": {"mean": 2.211, "standard_error": 0.037, "cells": 6}, "youngs_modulus_gpa": {"mean": 64.072, "standard_error": 3.757, "cells": 5}, "refractive_index": {"mean": 1.462, "standard_error": 0.008, "cells": 4}, "static_dielectric_constant": {"mean": 3.731, "standard_error": 0.096, "cells": 4}, "tauc_gap_ev": {"mean": 8.222, "standard_error": 0.051, "cells": 4}, "mean_coordination": {"mean": 3.941, "standard_error": 0.0, "cells": 6}, "mean_bond_length_angstrom": {"mean": 1.609, "standard_error": 0.001, "cells": 6}, "formation_energy_ev_per_atom": {"mean": -2.944, "standard_error": 0.008, "cells": 6}, "neighbours": {"B": {"O": {"number": 3.0, "median_distance_angstrom": 1.363}}, "O": {"B": {"number": 0.09, "median_distance_angstrom": 1.363}, "Si": {"number": 1.91, "median_distance_angstrom": 1.621}}, "Si": {"O": {"number": 4.0, "median_distance_angstrom": 1.621}}}, "spectrum": {"note": "Near and below the gap it includes the defect states that so fast a quench leaves.", "photon_energy_ev": [7.2, 7.7, 8.2, 8.7, 9.2, 9.7, 10.2, 10.7, 11.2], "epsilon_2": [0.001, 0.011, 0.043, 0.102, 0.265, 0.608, 0.929, 1.179, 1.625]}, "notes_on_the_results": {"remarks": ["Cell 5 gave no elastic constants. They came out unstable, which this method's noise can cause.", "HSE06's highest filled and lowest empty levels at Γ, which may be a defect's, lie 7.25, 7.17, 7.31, 7.12 eV apart in the cells. It puts the six levels on each side of the gap 1.15 eV further apart, on average, than r²SCAN does.", "Tauc's line is fitted to the cells' mean r²SCAN spectrum of independent electrons, raised by that much, where α is 30,000 to 200,000 cm⁻¹. α first reaches 10,000 cm⁻¹ at 8.20 eV and 100,000 cm⁻¹ at 9.40 eV.", "The cells' own indices are 1.448, 1.474, 1.477, 1.447, and those cells' mean density is 2.207 g/cm³."]}, "run_times": ["melt and quench on the learned potential PET-MAD-S 1.6, 6 runs (101 atoms): 6,610 to 9,599 s each on 4 vCPUs (AMD EPYC).", "r²SCAN+rVV10 relaxation in VASP, 6 runs (101 atoms): 222 to 418 s each on 16 vCPUs (AMD EPYC, Intel Xeon).", "r²SCAN response to a field in VASP, 4 runs (101 atoms): 760 to 2,223 s each on 16 vCPUs (AMD EPYC, Intel Xeon).", "r²SCAN response to a field in VASP (again, by damped steps, as the Born charges had missed their sum rule), 2 runs (101 atoms): 896 to 1,574 s each on 16 vCPUs (AMD EPYC, Intel Xeon).", "r²SCAN+rVV10 force constants in VASP, 4 runs (101 atoms): 462 to 653 s each on 16 vCPUs (Intel Xeon).", "r²SCAN+rVV10 elastic constants in VASP, 5 runs (101 atoms): 602 to 903 s each on 16 vCPUs (AMD EPYC, Intel Xeon).", "HSE06 levels in VASP, 4 runs (101 atoms): 121 to 210 s each on 16 vCPUs (AMD EPYC, Intel Xeon).", "r²SCAN optical spectrum in VASP, 4 runs (101 atoms): 443 to 631 s each on 16 vCPUs (AMD EPYC, Intel Xeon).", "r²SCAN+rVV10 elastic constants in VASP, with no result: 966 s on 16 vCPUs (AMD EPYC)."]}